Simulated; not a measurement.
{"formula": "Ca3Co4Sn4", "space_group": "I-43m", "property": "magnetic ground state among collinear orders", "method": {"name": "r²SCAN", "program": "dft", "known_error": "On metals of V to Ni other than oxides and halides in our tests, it told rightly whether a magnet has a net moment or is an antiferromagnet in 82 of 96, made strong magnets' net moments 14% too large on average, and gave moments to 13 of 22 that have no magnetic order. Its competing phases and elements may have used any of our builds. Put on one zero, their energies agreed within 0.13 meV per atom in nine of ten, but about one magnetic run in fifty ended in another state."}, "notes": ["The moments are spins alone, and a site's is that within a sphere whose radius is about 0.4 of its atom's shortest bond.", "The values with spin–orbit coupling rest on a further run, with no atom moved and the spins started along c. All the others leave it out.", "r²SCAN puts the magnetic metals Cr, Fe and Co too low in energy beside many of their compounds, so one that has been made can seem unstable, most of all where that element is among its competing phases.", "Plain r²SCAN's moments in the antiferromagnetic metals that we tested were about right where the measured ones are large, but 1 to 2 μB too high where those are about 2 μB or less. Plain r²SCAN also gives moments, small or large, to many metals that have no magnetic order."], "caution": "Some of these results are doubtful; see the notes after them.", "values": {"magnetic_order": "antiferromagnetic", "kind_of_order_is_decided_in_this_method": true, "net_moment_μB_per_formula_unit": 0.0, "site_moments_μB": {"Co": [1.2, -1.2]}, "with_spin_orbit": {"sizes_of_spin_moments_μB": {"Co": 1.18}}, "without_it_on_the_same_k_points": {"sizes_of_spin_moments_μB": {"Co": 1.18}}, "list_of_orders": [{"order": "the ground state's order (spins opposed in none of the Co–Co pairs at 2.50 Å, all at 4.82 Å and none at 6.16 Å)", "energy_meV_per_magnetic_atom": -44}, {"order": "spins opposed in 2/3 of the Co–Co pairs at 2.50 Å, 1/3 at 4.82 Å and 2/3 at 6.16 Å", "energy_meV_per_magnetic_atom": -23}, {"order": "spins opposed in 2/3 of the Co–Co pairs at 2.50 Å, half at 4.82 Å and 2/3 at 6.16 Å", "energy_meV_per_magnetic_atom": -21}, {"order": "spins opposed in 2/3 of the Co–Co pairs at 2.50 Å, half at 4.82 Å and 1/3 at 6.16 Å", "energy_meV_per_magnetic_atom": -19.0}, {"order": "parallel spins (0.4 μB on Co)", "energy_meV_per_magnetic_atom": 0}]}, "structure": {"cell": {"a": 7.717}, "sites": [["Ca", "6b", 0, 0.5, 0.5], ["Co", "8c", 0.1166, 0.1166, 0.1166], ["Sn", "8c", 0.3014, 0.3014, 0.3014]], "relaxed_in": "r²SCAN", "starting_structure": "a calculated one from the Alexandria database"}, "ground_state": {"method": "r²SCAN", "program": "dft", "energy_above_hull_meV_per_atom": 160}, "notes_on_the_results": {"notes": ["By their coarse meshes of k-points, the list's energies can be several meV off.", "Spins are parallel out to 2.55 Å, and opposed in all of the Co–Co pairs at 4.83 Å and in none at 6.19 Å. The spins form (100) layers 1.8 to 2.1 Å apart, two up and two down.", "This is the lowest state found from nine collinear starts. The list's distances and energies, per Co, are from rougher runs with fewer k-points, on the structure relaxed from parallel spins. With the two compared states relaxed and with the full k-points, this state lies 48 meV per Co below parallel spins. The list leaves out further states, from −18.0 up."]}}